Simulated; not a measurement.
{"formula": "Ca4Al", "space_group": "Ibam", "property": "magnetic ground state among collinear orders", "method": {"name": "r²SCAN", "program": "dft", "known_error": "On metals with no moment on V to Ni or in an f shell in our tests, it told rightly whether a magnet has a net moment or is an antiferromagnet in 4 of 7, gave moments to 7 of 18 that have no magnetic order, and made weak magnets' moments several times too large. Its competing phases and elements may have used any of our builds. Put on one zero, their energies agreed within 0.13 meV per atom in nine of ten, but about one magnetic run in fifty ended in another state."}, "notes": ["The moments are spins alone, and a site's is that within a sphere whose radius is about 0.4 of its atom's shortest bond.", "A label such as Ca1 counts that element's sites, in the structure's order.", "The polarisation is averaged over about 0.1 eV."], "caution": "Some of these results are doubtful; see the notes after them.", "structure": {"cell": {"a": 7.523, "b": 15.422, "c": 6.477}, "sites": [["Ca", "8j", 0.1475, 0.1703, 0], ["Ca", "8j", 0.1736, 0.4191, 0], ["Al", "4a", 0, 0, 0.25]], "relaxed_in": "r²SCAN", "starting_structure": "a calculated one from the Alexandria database"}, "values": {"magnetic_order": "ferromagnetic", "kind_of_order_is_decided_in_this_method": false, "net_moment_μB_per_formula_unit": 0.41, "magnetisation_T": 0.025, "site_moments_μB": {"Ca1": 0.03}, "spin_polarisation_at_fermi_level_percent": 17, "list_of_orders": [{"order": "parallel spins", "energy_meV_per_magnetic_atom": 0}, {"order": "no moments", "energy_meV_per_magnetic_atom": 1.2}]}, "ground_state": {"method": "r²SCAN", "program": "dft", "energy_above_hull_meV_per_atom": 72}, "notes_on_the_results": {"notes": ["By their coarse meshes of k-points, the list's energies can be several meV off.", "The magnetic order is undecided, since no order with opposed spins was tried. The values are for parallel spins. DFT often gives a metal weak moments that the real one lacks, so this one's may not be real.", "This is the lowest state found from two collinear starts. The list's distances and energies, per Ca or Al atom, are from rougher runs with fewer k-points, on the structure relaxed from parallel spins. With the two compared states relaxed and with the full k-points, the best other state lies 1.2 meV per Ca or Al atom higher."]}}